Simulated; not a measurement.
{"formula": "Pd3ZnSb", "space_group": "P2_1/m", "property": "plasma frequency and Fermi velocity", "method": {"name": "r²SCAN", "program": "The DFT code and BoltzTraP2 26.3.1", "known_error": "In our tests on 28 metals, its plasma frequencies missed the measured ones by 13% in the median and were mostly too high, most of all in the magnets Fe and FeSn, at 1.7 and 2.6 times the measured."}, "notes": ["BoltzTraP2 interpolated the bands from 944 irreducible k-points. The sums over the Fermi surface are at 300 K, without spin–orbit coupling. The plasma frequency is Drude's, unscreened. All electrons are taken to have one mean free path λ, which isn't calculated. Correlations that make electrons heavier are left out."], "values": {"plasma_frequency_eV": 5.36, "rms_fermi_velocity_1e5_m_per_s": 6.92, "resistivity_times_mean_free_path_1e-16_ohm_m2": 12.4, "lowest_plasma_frequency_eV": 4.15, "highest_plasma_frequency_eV": 6.42, "resistivity_times_mean_free_path_along_best_axis_1e-16_ohm_m2": 8.81, "resistivity_times_mean_free_path_along_worst_axis_1e-16_ohm_m2": 20.9}, "structure": {"cell": {"a": 5.399, "b": 4.346, "c": 7.262, "beta": 110.04}, "sites": [["Pd", "2e", -0.0027, 0.25, 0.2767], ["Pd", "2e", 0.3981, 0.25, 0.092], ["Pd", "2e", 0.6792, 0.25, 0.523], ["Zn", "2e", 0.8796, 0.25, 0.9007], ["Sb", "2e", 0.2991, 0.25, 0.6947]], "relaxed_in": "r²SCAN", "starting_structure": "a calculated one from the Alexandria database"}, "ground_state": {"method": "r²SCAN", "program": "dft", "energy_above_hull_meV_per_atom": 77, "magnetic_order": "none"}, "notes_on_the_results": {"notes": ["The plasma frequency is 6.42 eV along b, 5.27 at 21° from the normal to the bc plane and 4.15 at 8° from [10−1], with a root mean square of 5.36. On their own k-mesh, these sums have 0.37 states per eV and atom at the Fermi level.", "The resistivity times λ is 8.81 × 10⁻¹⁶ Ω m² along b, 12.3 at 19° from the normal to the bc plane and 20.9 at 19° from c, with a harmonic mean of 12.4."]}, "run_times": {"this_property": ["r²SCAN single point with band energies, 5 runs (10 atoms, 270 k-points): from 8 s (bands at 144 k-points) to 46 s (bands at 320 k-points) on 16 vCPUs, summing to 2.0 min.", "BoltzTraP2, band interpolation and Boltzmann transport, 3 runs (10 atoms): from 9 s (5 bands, 144 irreducible k-points) to 15 s (6 bands, 944 irreducible k-points) on 4 vCPUs (Intel Xeon), summing to 35 s.", "Together these used 35 vCPU-minutes."]}}